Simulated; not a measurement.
{"formula": "Gd2Sn2O7", "space_group": "Fd-3m", "property": "core-level binding energy in X-ray photoemission", "of": {"line": "Sn 3d5/2"}, "method": {"name": "HSE06 without the valence electrons' spin–orbit coupling, with a core electron taken out of one atom in a supercell of 88 atoms, and the valence electrons relaxed (ΔSCF)", "program": "dft", "known_error": "In our tests without moments, this calculation in HSE06 put 15 measured lines of elements past Ti too low by 0.4 to 2.8 eV, so only differences between one element's crystals should be set against measurements."}, "notes": ["The spins were started in the crystal's antiferromagnetic order.", "Counted from the valence band's top, an energy tells as much of that top as of the atom's charge, and a spectrum that is counted from the Fermi level would lie higher.", "The energies are the calculation's own, with no measured line to set their scale. In the supercell, the DFT code's search for a lower state of the electrons was off. Satellites, vibrations and surfaces are left out.", "The remaining notes are on the crystal's structure and ground state.", "The gap in r²SCAN is typically 20 to 30% too narrow, by our tests.", "r²SCAN can choose the wrong magnetic order, or give one to a crystal that really has none."], "structure": {"origin_choice": 2, "cell": {"a": 10.478}, "sites": [["Gd", "16c", 0, 0, 0], ["Sn", "16d", 0.5, 0.5, 0.5], ["O", "8a", 0.125, 0.125, 0.125], ["O", "48f", 0.4144, 0.125, 0.125]], "relaxed_in": "r²SCAN", "starting_structure": "a calculated one from the Materials Project"}, "values": {"binding_energy_from_the_valence_band_top_eV": 480.68, "counted_from": "the valence band's top"}, "ground_state": {"method": "r²SCAN", "program": "dft", "energy_above_hull_meV_per_atom": 0, "magnetic_order": "antiferromagnetic"}, "notes_on_the_results": {"notes": ["The same calculation in plain r²SCAN gives 483.80 eV. Part of that difference is the core's own, and alike in all of the element's crystals.", "The hole leaves the supercell charged. The DFT code adds 0.42 eV for its periodic images, with the electrons' permittivity of 4.6 that it gives in PBEsol."]}, "run_times": {"this_property": ["HSE06 single point (22 atoms, 16 k-points, spin-polarised): 46 s on 16 vCPUs (AMD EPYC).", "PBEsol DFPT permittivity and Born charges with their ground state (22 atoms, 3×3×3 k-mesh, 4×4×4 k-mesh for the field's response in a reduced basis, spin-polarised): 2.4 min on 16 vCPUs (AMD EPYC).", "pydefect, image-charge correction: 2 s on 4 vCPUs (Intel Xeon).", "HSE06 ΔSCF core-level binding energy from a ground state and a core-hole run (88 atoms, 4 k-points, spin-polarised): 31 min on 32 vCPUs (AMD EPYC).", "r²SCAN single point (22 atoms, 16 k-points, spin-polarised): 12 s on 4 vCPUs (AMD EPYC).", "r²SCAN ΔSCF core-level binding energy from a ground state and a core-hole run (88 atoms, 4 k-points, spin-polarised): 2.0 min on 16 vCPUs (AMD EPYC).", "Together these used 18 vCPU-hours."]}}